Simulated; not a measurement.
{"formula": "SrIrIn2Ga2", "space_group": "Pmma", "property": "Mössbauer parameters", "of": {"nucleus": "193Ir"}, "method": {"name": "r²SCAN", "program": "dft", "known_error": "These runs use's own PAW data, which differ from the ground state's."}, "notes": ["Spin–orbit coupling is left out, which can move the gradients at and beside Ir and In. In our tests it moved some heavy elements' by next to nothing, and Bi's in Bi₂Se₃ by over half."], "structure": {"cell": {"a": 8.357, "b": 4.229, "c": 7.359}, "sites": [["Sr", "2e", 0.25, 0, 0.3843], ["Ir", "2e", 0.25, 0, 0.8411], ["In", "4j", 0.0599, 0.5, 0.703], ["Ga", "2a", 0, 0, 0], ["Ga", "2f", 0.25, 0.5, 0.0594]], "relaxed_in": "r²SCAN", "starting_structure": "a calculated one from the Open Quantum Materials Database"}, "values": {"sites": {"Ir": {"isomer_shift_mm_per_s": -0.18, "quadrupole_splitting_mm_per_s": 0.52, "Vzz_1e21_V_per_m2": 3.34, "asymmetry": 0.0, "Vzz_axis": "along b"}}}, "ground_state": {"method": "r²SCAN", "program": "dft", "energy_above_hull_meV_per_atom": 8, "magnetic_order": "none"}, "notes_on_the_results": {"notes": ["The parameters are for atoms at rest. Velocities are for the γ ray of 73 keV. The splitting has the sign of eQVzz, for the ground level's tabulated quadrupole moment Q of +751 mb (Stone, IAEA, INDC(NDS)-0833, 2021).", "At Ir, a coarser mesh of k-points changes the quadrupole splitting by 0.05 mm/s.", "By Löwdin's projections in the DFT code, Ir's d orbitals hold 8.14 electrons, and dxy + dx²−y² − (dxz + dyz)/2 − dz² is −0.03, with z along the axis of Vzz. These counts move charge from anions to cations, so they compare only between sites with like neighbours, and to about 0.03 electron. A positive imbalance makes Vzz more positive, but uneven p orbitals, which aren't counted, often outweigh it.", "The isomer shift is against Ir metal, from the density at the nucleus by a straight line that is fitted to the measured shifts of 7 sites. So few sites make the known error itself unsure, and five of them are complex ions, which we calculated in salts of our own choice."]}, "run_times": {"this_property": ["r²SCAN single point with electric field gradients (12 atoms, 720 k-points): 1.8 min on 4 vCPUs (Intel Xeon).", "r²SCAN single point with electric field gradients on a coarser k-mesh as a check (12 atoms, 360 k-points): 37 s on 4 vCPUs (Intel Xeon).", "r²SCAN single point (12 atoms, 360 k-points): 17 s on 16 vCPUs (AMD EPYC).", "Together these used 14 vCPU-minutes."]}}